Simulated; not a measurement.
{"formula": "ZnAs2O4", "space_group": "P2_1/c", "property": "point defect", "of": {"defect": "interstitial As"}, "method": {"name": "DD-RSH-CAM supercell at one k-point, with the atoms held where r²SCAN+rVV10 left them after a search in PBEsol, and corrected for its size", "program": "VASP 6.6.1, with our DFT code for the band gap and the permittivities, and pydefect 0.10.1 for the correction", "known_error": "This sort of defect wasn't checked systematically, but donors' levels deeper than 0.1 eV were 0.4 eV from measured ones on average, and anion vacancies' 0.2 eV."}, "notes": ["Charges from +3 to −1 were calculated, in a supercell of 112 atoms whose images lie 10.0 Å apart. There, at one mean-value k-point, away from Γ, VASP relaxed 19 defect structures with PBEsol, and then, with r²SCAN+rVV10, the best at each charge that the defect held. A relaxation stops, often at its first step in the second functional, once it is predicted to gain under 4 meV more in the first or 8 meV in the second, and that gain is counted. One that runs out of steps may have up to 50 meV left. The size correction (after Kumagai and Oba) uses a static permittivity of 6.7 to 9.8 by axis.", "The search stops at a charge of +3, though the defect has more electrons to lose. So a level may be missing where the Fermi level is low.", "Each charge's spin was chosen at a k-point that splits degenerate levels, and in PBEsol unless another came close there, so a higher one may be the true one. Only its likeliest places were calculated, so a lower one may have been missed. Only the nearest neighbours are listed, so longer bonds may be left out.", "The remaining notes are on the crystal's structure and ground state.", "The gap in r²SCAN+rVV10 is typically 20 to 30% too narrow, by our tests."], "caution": "Some of these results are doubtful; see the notes after them.", "structure": {"cell": {"a": 4.531, "b": 4.989, "c": 17.469, "beta": 91.07}, "sites": [["Zn", "4e", 0.2452, 0.0122, 0.2487], ["As", "4e", 0.0094, 0.7267, 0.0906], ["As", "4e", 0.4926, 0.7175, 0.9068], ["O", "4e", 0.0093, 0.2346, 0.8091], ["O", "4e", 0.1097, 0.6204, 0.9117], ["O", "4e", 0.3915, 0.6295, 0.0836], ["O", "4e", 0.496, 0.2372, 0.6936]], "relaxed_in": "r²SCAN+rVV10", "starting_structure": "a measured one from the Crystallography Open Database"}, "values": {"host_band_gap_eV": 6.01, "stable_charges": null, "transition_levels": [{"charges": "+3/+1", "above_valence_band_eV": 1.97, "below_conduction_band_eV": 4.04}, {"charges": "+1/0", "above_valence_band_eV": 3.58, "below_conduction_band_eV": 2.43}, {"charges": "0/-1", "above_valence_band_eV": 3.63, "below_conduction_band_eV": 2.39}]}, "ground_state": {"method": "r²SCAN+rVV10", "program": "our DFT code", "energy_above_hull_meV_per_atom": 0, "magnetic_order": "none"}, "notes_on_the_results": {"notes": ["VASP then ran DD-RSH-CAM on five of the defect's structures and on the perfect cell, with the atoms held. Those are the states that were stable in r²SCAN or might become so, and the hybrid hasn't tested any other charge. The valence-band top is the perfect cell's highest level, moved by r²SCAN's step from its k-point to the true top, and the gap of 6.0 eV is DD-RSH-CAM's by our DFT code. DD-RSH-CAM's share of exact exchange falls from 100% at short range to 26% at long range, which is the inverse of the crystal's electronic permittivity, and is half way between at 0.4 Å.", "The study in r²SCAN has these doubts. A separate search, for the crystal's doping limits, found this defect lower, with a formation energy at the valence-band top of −3.90 eV at a charge of +5 and −2.43 eV at +4. So which charges are stable isn't settled, nor is any level or energy that this undercuts. The hybrid ran only on its structures, so a level beside a charge of +5 and +4 isn't settled here either.", "As the Fermi level rises through the gap, the defect's charge seems to go from +3 to +1, then 0, then −1. (+3/+1) lies 1.97 eV above the valence-band top and 4.04 eV below the conduction-band bottom. It takes more than one electron at once (negative U), and there the charge +2 lies 0.47 eV higher. (+1/0) lies 3.58 eV above the valence-band top and 2.43 eV below the conduction-band bottom. (0/−1) lies 3.63 eV above the valence-band top and 2.39 eV below the conduction-band bottom.", "Counting from the valence-band top, the study from r²SCAN+rVV10's energies, in HSE06's gap of 4.8 eV, has (+3/+1) at 1.44 eV; (+1/0) at 2.51 eV; (0/−1) at 2.76 eV. That puts (+3/+1) 3.41 eV, (+1/0) 2.33 eV and (0/−1) 2.08 eV below HSE06's conduction-band bottom.", "At a charge of +3, it has 3 O at 1.75 to 1.88 Å, and one Zn atom has moved 1.4 Å away from it. At a charge of +1, it has 1 O at 1.78 Å, and one As atom has moved 1.0 Å away from it. At a charge of 0, with one unpaired electron and 40% of the atoms' spin on one As, it has 1 O at 1.72 Å, and one O atom has moved 1.5 Å away from it. At a charge of −1, it has 1 O at 1.77 Å, and one O atom has moved 1.6 Å away from it.", "At a charge of +3, DD-RSH-CAM leaves a force of 1.6 eV/Å, net of any in the perfect cell, on an atom, so that state might gain up to some tenths of an eV by relaxing.", "The charge 0 is stable by only 0.02 eV, which is within this method's error, so it may not be stable at all. In our tests on nine oxides of Zn, Cd or main-group metals, DD-RSH-CAM's gap was always wider than the measured one, by 0.7 eV on average. So this gap may be too wide, and levels may lie nearer one edge or both than is given.", "The remaining notes are on the crystal's structure and ground state.", "An estimate puts this formula's other structure higher. It rests on a stored DFT result in our DFT code's r²SCAN+D4, shifted by a fit to the scale of our DFT code's r²SCAN+rVV10. Only the shift depends on a structure that a learned potential relaxed."]}, "run_times": {"this_property": ["Our DFT code, r²SCAN DFPT permittivity and Born charges with their ground state (28 atoms, 24 k-points, further k-points of its own for the field's response): 60 s on 4 vCPUs (AMD EPYC).", "Our DFT code, RPA@r²SCAN dielectric matrix at one q-point with its ground state (28 atoms, 4 k-points, 1,647 empty bands, 150 eV screening cutoff): 3.3 min on 16 vCPUs (AMD EPYC).", "Our DFT code, DD-RSH-CAM single point (28 atoms, 18 k-points): 81 s on 16 vCPUs (AMD EPYC).", "Our DFT code, DD-RSH-CAM's screened stand-in single point with band energies (28 atoms, 18 k-points, bands at 2 k-points): 2.5 min on 16 vCPUs (Intel Xeon Platinum 8488C).", "Our DFT code, r²SCAN single point, 2 runs (28 atoms): 12 s (24 k-points) and 58 s (96 k-points) on 4 vCPUs (Intel Xeon).", "Our DFT code, r²SCAN single point with band energies, 4 runs (28 atoms): from 17 s (50 k-points, bands at 4 k-points) to 98 s (24 k-points, bands at 32 k-points) on 4 vCPUs, summing to 4.3 min.", "Our DFT code, HSE06 single point with band energies (28 atoms, 18 k-points, bands at 2 k-points): 3.2 min on 16 vCPUs (Intel Xeon Platinum 8124M).", "Our DFT code, r²SCAN DFPT Γ-point phonons, permittivity and Born charges with their ground state (28 atoms, 24 k-points, further k-points of its own for the field's response): 3.6 min on 4 vCPUs (AMD EPYC).", "pydefect, finite-size charge corrections, 25 runs: 2 to 4 s each on 4 vCPUs (AMD EPYC), summing to 85 s.", "Its runs, timed or not, include those on the perfect crystal, and the semilocal search for the defect's structures."]}}